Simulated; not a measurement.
{"formula": "KCaBr3", "space_group": "Pnma", "property": "surface energy and band edges", "of": {"face": "(0 1 0)", "terminations": ["KBr, with Br at 2.11 Å beneath it as cut", "Br, with Ca at 0.61 Å beneath it as cut"]}, "method": {"name": "r²SCAN+rVV10 on a slab, with HSE06 for the band edges that are marked so", "program": "dft", "known_error": "In our tests on ten faces, ionisation energies were on average 0.4 eV off in HSE06 and 0.8 in r²SCAN, and up to 1.1 and 1.7 too low (MgO), and seven faces' affinities 0.3 and 0.4 eV off on average, and up to 0.9 and 1.2; the surface energy is untested."}, "notes": ["The cut breaks 10.1 K–Br (3.27 to 3.80 Å) and 3.4 Ca–Br (2.86 Å) bonds per nm², for the two new faces together.", "The slab's two sides differ, so its energy and stress are their means, and any pair of numbers is in the order of the terminations.", "The slab is bare and stoichiometric. A learned potential (PET-OMat) chose its cut and starting positions, from which r²SCAN+rVV10 relaxed it, with its middle held. A reconstruction may have been missed.", "The remaining notes are on the crystal's structure and ground state.", "The gap of a halide in r²SCAN+rVV10 is typically 25 to 35% too narrow, by our tests."], "values": {"mean_surface_energy_J_per_m2": 0.31, "ionisation_energy_eV": [6.56, 7.0], "electron_affinity_eV": [1.13, 1.57], "ionisation_energy_hse06_eV": [7.02, 7.44], "electron_affinity_hse06_eV": [1.04, 1.47], "mean_tensile_surface_stress_averaged_over_directions_N_per_m": 0.2, "outer_atoms_move_out_from_slab_middle_A": [{"K": -0.32, "Br": 0.06}, {"Br": 0.04}]}, "structure": {"cell": {"a": 8.004, "b": 10.889, "c": 7.442}, "sites": [["K", "4c", 0.086, 0.25, 0.4676], ["Ca", "4a", 0, 0, 0], ["Br", "4c", 0.4703, 0.25, 0.6145], ["Br", "8d", 0.1927, 0.5562, 0.6842]], "relaxed_in": "r²SCAN+rVV10", "starting_structure": "a calculated one from the Materials Cloud three-dimensional crystals database, as copied in the data set Massive Atomic Diversity", "slab": {"atoms": 40, "thickness_A": 21.8, "surface_cell": {"a": 7.44, "b": 8.0, "gamma": 90.0}}}, "ground_state": {"method": "r²SCAN+rVV10", "program": "dft", "energy_above_hull_meV_per_atom": 9, "magnetic_order": "none"}, "notes_on_the_results": {"notes": ["Another cut of this face gives 0.41 J/m².", "The remaining notes are on the crystal's structure and ground state.", "The crystal lies 9 meV per atom above another structure of this formula, one from the Materials Project in space group Cmcm."]}, "run_times": {"this_property": ["The learned potential PET-OMat, first guess at the structure, which DFT may not use (20 atoms): 13 s on 4 vCPUs (AMD EPYC).", "The learned potential PET-OMat, screening and relaxations of candidate slabs, 3 runs (at most 128 atoms): from 48 s (1 face) to 10 min (13 faces) on 16 vCPUs (AMD EPYC), summing to 12 min.", "r²SCAN+rVV10 single point, 9 runs (cell with vacuum): from 13 s (40 atoms, 4 k-points) to 30 s (60 atoms, 6 k-points) on 16 vCPUs (AMD EPYC), summing to 3.0 min.", "r²SCAN+rVV10 single point, 7 runs (20 atoms): from 16 s (18 k-points) to 29 s (9 k-points, cell with vacuum) on 4 vCPUs (AMD EPYC), summing to 2.5 min.", "r²SCAN+rVV10 relaxation in a fixed cell, 8 runs (cell with vacuum): from 14 s (20 atoms, 6 k-points, 5 steps) to 41 s (60 atoms, 6 k-points, 4 steps) on 16 vCPUs (AMD EPYC), summing to 3.8 min.", "r²SCAN+rVV10 single point with band energies, 4 runs (cell with vacuum): from 67 s (40 atoms, 9 k-points, bands at 16 k-points) to 99 s (60 atoms, 6 k-points, bands at 14 k-points) on 16 vCPUs (AMD EPYC), summing to 5.4 min.", "r²SCAN+rVV10 single point with band energies, 2 runs (20 atoms, bands at 1 k-point): 16 s (8 k-points) and 19 s (18 k-points) on 4 vCPUs (AMD EPYC).", "HSE06 single point with band energies (20 atoms, 8 k-points, bands at 1 k-point): 18 s on 16 vCPUs (AMD EPYC).", "HSE06 single point, 4 runs (4 k-points, cell with vacuum): from 17 s (20 atoms) to 58 s (40 atoms) on 16 vCPUs (AMD EPYC), summing to 2.6 min.", "Together these used 7.4 vCPU-hours.", "These runs were for 4 cuts of its faces together."]}}